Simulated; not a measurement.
{"formula": "Sr2YSbO6", "space_group": "P2_1/c", "property": "Seebeck coefficient against doping and temperature", "of": {"carriers": "holes"}, "method": {"name": "Boltzmann equation at a constant relaxation time, on HSE06's bands with spin–orbit coupling, as our own script fitted them to its levels and r²SCAN's", "program": "The DFT code and BoltzTraP2 26.3.1", "known_error": "In our only tests with gaps over 1 eV in r²SCAN, on three oxides and TiCoSb, whose gaps reach 2.2 eV, it fell short of all 14 measured coefficients, typically by a third. Our checks add no k-points between the lines that a note describes, so a value can occasionally be off by several times what they show, above all where many bands cross near an edge, as in a supercell."}, "notes": ["Each mass is that of one parabolic band with as many holes and the same conductivity or Seebeck coefficient.", "The values without an axis are for grains of all orientations side by side. In so low a symmetry the axes are the conductivity's principal ones, which are found anew at each doping and temperature.", "While one sign of carrier conducts, the coefficient depends on how the relaxation time changes with energy, and not on its length. The second set of values has scattering in proportion to the density of states, which in doped crystals missed measurements by more, nearly always falling short, and sometimes had the wrong sign.", "Doping only moves the Fermi level in the static crystal's bands, which is crude at 10²¹ per cm³. Phonon drag and polarons are left out, and whether the crystal can be so doped or so heated isn't calculated.", "The remaining notes are on the crystal's structure and ground state.", "The gap in r²SCAN is typically 20 to 30% too narrow, by our tests."], "caution": "Some of these results are doubtful; see the notes after them.", "values": {"net_doping_per_cm3": [1e+18, 1e+19, 1e+20, 1e+21], "seebeck_coefficient_microvolt_per_K": {"300 K": [790, 592, 394, 202], "600 K": [863, 665, 467, 270], "900 K": [911, 712, 514, 317]}, "seebeck_coefficient_with_scattering_by_density_of_states_microvolt_per_K": {"300 K": [731, 533, 335, 150], "600 K": [841, 642, 445, 253], "900 K": [907, 709, 511, 316]}, "seebeck_coefficient_by_axis_microvolt_per_K": {"best conducting": {"300 K": [784, 586, 388, 194], "600 K": [849, 651, 453, 288], "900 K": [922, 724, 525, 328]}, "second": {"300 K": [780, 582, 384, 193], "600 K": [881, 683, 485, 255], "900 K": [898, 700, 502, 305]}, "third": {"300 K": [808, 610, 413, 222], "600 K": [859, 661, 462, 267], "900 K": [911, 712, 514, 318]}}, "conductivity_over_relaxation_time_1e18_per_ohm_m_s": {"300 K": [0.0046, 0.046, 0.46, 4.2], "600 K": [0.0031, 0.031, 0.31, 2.9], "900 K": [0.0026, 0.026, 0.26, 2.5]}, "conductivity_over_relaxation_time_by_axis_1e18_per_ohm_m_s": {"best conducting": {"300 K": [0.0053, 0.053, 0.52, 4.8], "600 K": [0.0032, 0.032, 0.32, 3.1], "900 K": [0.0029, 0.029, 0.29, 2.8]}, "second": {"300 K": [0.0045, 0.045, 0.45, 4.0], "600 K": [0.0032, 0.032, 0.32, 3.1], "900 K": [0.0026, 0.026, 0.26, 2.5]}, "third": {"300 K": [0.0041, 0.041, 0.41, 3.8], "600 K": [0.0028, 0.028, 0.28, 2.7], "900 K": [0.0024, 0.024, 0.24, 2.3]}}, "fermi_level_below_the_valence_band_top_eV": {"300 K": [-0.18, -0.12, -0.06, 0.01], "600 K": [-0.42, -0.3, -0.18, -0.06], "900 K": [-0.67, -0.49, -0.31, -0.13]}, "conductivity_mass_in_electron_masses": {"300 K": [6.1, 6.1, 6.2, 6.7], "600 K": [9.1, 9.1, 9.2, 9.6], "900 K": [11, 11, 11, 11]}, "seebeck_mass_in_electron_masses": {"300 K": [9.9, 9.9, 9.9, 9.8], "600 K": [8.8, 8.8, 8.8, 8.6], "900 K": [8.4, 8.4, 8.4, 8.4]}, "highest_power_factor_over_relaxation_time_1e10_W_per_m_K2_s": {"300 K": 17, "600 K": 21, "900 K": 26}, "doping_at_that_power_factor_per_cm3": {"300 K": 1e+21, "600 K": 1e+21, "900 K": 1e+21}, "seebeck_coefficient_at_that_power_factor_microvolt_per_K": {"300 K": 202, "600 K": 270, "900 K": 317}, "gap_of_these_bands_eV": 5.78}, "structure": {"cell": {"a": 5.814, "b": 5.865, "c": 10.07, "beta": 125.03}, "sites": [["Sr", "4e", 0.2583, 0.0328, 0.7505], ["Y", "2a", 0, 0, 0], ["Sb", "2d", 0.5, 0, 0.5], ["O", "4e", 0.1893, 0.0201, 0.2651], ["O", "4e", 0.2683, 0.7008, 0.039], ["O", "4e", 0.3438, 0.228, 0.0414]], "relaxed_in": "r²SCAN", "starting_structure": "a calculated one from the Materials Project"}, "ground_state": {"method": "r²SCAN", "program": "dft", "energy_above_hull_meV_per_atom": 0, "magnetic_order": "none"}, "notes_on_the_results": {"notes": ["The holes are so heavy that they may hop rather than move in bands, which the calculation assumes.", "The bands are r²SCAN's, corrected by a fit to HSE06's own levels at 38 k-points. Near the edges the fit misses a point that is left out of it by about 5 meV, on average.", "The bands have a gap of 5.78 eV, against a gap of 4.79 eV in r²SCAN with spin–orbit coupling.", "Within 0.3 eV of their top, the valence bands have maxima at the zone-boundary point k = (0.5, 0.5, −0.5) (one valley, shared by 2 bands), at the zone-boundary point k = (0.5, 0, 0) (one valley, 0.02 eV lower), at the zone-boundary point k = (0, 0, 0.5) (one valley, shared by 2 bands, 0.03 eV lower), at the zone-boundary point k = (0, 0.5, 0.5) (one valley, 0.06 eV lower) and further off at other points. Here k is in the reciprocal axes of the conventional cell. Valleys with a barrier of under 15 meV between them count as one. Where two bands cross, the interpolation can make the crossing look like a valley.", "The sums count the calculated bands' states within 1.2 eV of the band edges, with BoltzTraP2's limit on the Fermi function's argument (fd._FD_XMAX) set to 60. For the second set, our script finds the mean squared velocity at each energy in bins of 0.005 meV, on up to eight randomly shifted k-meshes.", "BoltzTraP2 interpolated the bands from 703 k-points that symmetry leaves distinct, and misses further points near the edges by about 1 meV. The crystal's lattice planes lie up to 8.2 Å apart, so each k-point near a band edge was put on a line of 12 across the zone, at right angles to those planes. As a check, the sums were repeated with lines of half as many, and with a Fourier series that is smoother from one line to the next, each time with other random shifts. That changes the given tables of Seebeck coefficients and conductivities by 4% or less, with a coefficient's size taken as at least 86 μV/K and at most 500.", "The highest power factor is sought among the dopings of 10¹⁷ to 10²¹ per cm³ that give the coefficient the carriers' own sign, and leave the Fermi level within 0.5 eV of the gap. At 300, 600 and 900 K it is still rising at one of those limits.", "The remaining notes are on the crystal's structure and ground state.", "Learned potentials relaxed some other structures of this formula and put them higher, and DFT didn't calculate them, so one may still be lower."]}, "run_times": {"this_property": ["r²SCAN+SOC single point with band energies, 11 runs (20 atoms, 36 k-points): from 20 s (bands at 8 k-points) to 2.4 min (bands at 91 k-points) on 16 vCPUs, summing to 14 min.", "Gaussian-process model of a hybrid's correction to the bands, 3 runs: 1 to 2 s each on 4 vCPUs (AMD EPYC), summing to 5 s.", "HSE06+SOC single point with band energies, 3 runs (20 atoms, 18 k-points, light settings): from 88 s (bands at 9 k-points) to 1.8 min (bands at 12 k-points) on 32 vCPUs (AMD EPYC), summing to 5.1 min.", "BoltzTraP2, band interpolation and Boltzmann transport, 3 runs (20 atoms, 19 bands): from 42 s (703 irreducible k-points) to 49 s (433 irreducible k-points) on 4 vCPUs (AMD EPYC), summing to 2.3 min.", "BoltzTraP2, band interpolation and search for valleys (20 atoms, 19 bands, 256 irreducible k-points): 6 s on 4 vCPUs (AMD EPYC).", "Together these used 6.7 vCPU-hours."]}}